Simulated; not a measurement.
{"formula": "EuRhSi3", "space_group": "I4mm", "property": "surface energy and work function", "of": {"face": "(1 0 0)", "termination": "EuRhSi3, with EuRhSi3 at 2.10 Å beneath it as cut"}, "method": {"name": "r²SCAN on a slab", "program": "dft", "known_error": "In our r²SCAN tests on four faces of Fe and Ni, work functions were 0.25 to 1.0 eV too low, and Fe's mean surface energy matched measurement; other magnets' are untested."}, "notes": ["The slab was started in the crystal's magnetic order, and no other was tried at the face.", "The surface stress is rough: in our test on one face of a metal, it went from 0.8 to 1.9 N/m with the mesh and the thickness.", "The moments are sizes, for each element's outermost atoms, however deep those lie. Each is within a sphere whose radius is about 0.4 of its atom's shortest bond, so a change in that bond at the face changes the value by that alone.", "The cut breaks 19.3 Eu–Si (3.09 to 3.33 Å), 9.6 Eu–Rh (3.33 Å), 4.8 Rh–Si (2.36 Å) and 4.8 Si–Si (2.58 Å) bonds per nm², for the two new faces together.", "The slab is bare and stoichiometric. A learned potential (PET-OMat) chose its cut and starting positions, from which r²SCAN relaxed it. A reconstruction may have been missed, and no other thickness was tried.", "The remaining notes are on the crystal's structure and ground state.", "r²SCAN puts Eu's filled 4f levels too high, which narrows the gap of a compound of divalent Eu or closes it, and its volume can be 5% too small. It also binds trivalent Eu too weakly, by about 0.6 eV for each Eu atom beyond its usual error, in our test against measurement.", "r²SCAN can choose the wrong magnetic order in a metal."], "structure": {"cell": {"a": 4.2, "c": 9.883}, "sites": [["Eu", "2a", 0, 0, 0], ["Rh", "2a", 0, 0, 0.347], ["Si", "2a", 0, 0, 0.5869], ["Si", "4b", 0, 0.5, 0.2382]], "relaxed_in": "r²SCAN", "starting_structure": "a calculated one from the Materials Project", "slab": {"atoms": 30, "thickness_A": 12.6, "surface_cell": {"a": 4.2, "b": 9.88, "gamma": 90.0}}}, "values": {"surface_energy_J_per_m2": 1.17, "work_function_eV": 3.9, "tensile_surface_stress_averaged_over_directions_N_per_m": 1.7, "outer_atoms_move_out_from_slab_middle_A": {"Si": {"least": -0.11, "greatest": 0.0}, "Eu": -0.03, "Rh": -0.05}, "moment_within_spheres_of_topmost_atoms_μB": {"Eu": 6.79}, "their_moment_within_spheres_in_the_crystal_μB": {"Eu": 6.66}}, "ground_state": {"method": "r²SCAN", "program": "dft", "energy_above_hull_meV_per_atom": 0, "magnetic_order": "antiferromagnetic"}, "run_times": {"this_property": ["The learned potential PET-OMat, first guess at the structure, which DFT may not use (10 atoms): 10 s on 4 vCPUs (AMD EPYC).", "The learned potential PET-OMat, screening and relaxations of candidate slabs, 3 runs (at most 96 atoms): from 25 s (1 face) to 3.1 min (12 faces) on 16 vCPUs, summing to 4.8 min.", "r²SCAN relaxation in a fixed cell, 4 runs (spin-polarised, cell with vacuum): from 54 s (20 atoms, 81 k-points, 4 steps) to 4.0 min (30 atoms, 36 k-points, 5 steps) on 16 vCPUs (Intel Xeon), summing to 9.8 min.", "r²SCAN single point, 7 runs (spin-polarised): from 27 s (10 atoms, 1,183 k-points) to 6.2 min (30 atoms, 78 k-points, cell with vacuum) on 16 vCPUs (Intel Xeon), summing to 14 min.", "Together these used 7.8 vCPU-hours.", "These runs were for 4 cuts of its faces together."]}}